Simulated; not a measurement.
{"formula": "ZnGeP2", "space_group": "I-42d", "property": "an insulator's quasiparticle gap, as photoemission measures it", "method": {"name": "G₀W₀, starting from the crystal as relaxed in r²SCAN", "program": "dft", "settings": {"start": "HSE06"}, "as_run": ["G₀W₀ from HSE06, by the DFT code, on the structure that r²SCAN relaxed in the DFT code, with the screening's full dependence on frequency and without spin–orbit coupling or phonons."], "by_quantity": ["band gap, least direct gap: G₀W₀ from HSE06"], "in_general": "One step of many-body perturbation theory corrects a starting functional's band edges for screened exchange and correlation. Excitons, phonons and spin–orbit coupling, which usually lower absorption edges, are left out. Started from r²SCAN it averaged 0.1 eV above 24 simple solids' measured gaps, and started from HSE06 0.3, scattering by 0.2. From r²SCAN, shallow filled d levels left gaps too narrow, by 1.4 eV in CuCl and 0.5 in ZnO, probably partly because our basis is incomplete. The DFT code calculates the quasiparticle levels. Our own scripts extrapolate them in plane waves and k-points, interpolate the corrections onto the crystal's denser bands, and for heavy atoms may estimate spin–orbit coupling from its effect in r²SCAN."}, "notes": ["G₀W₀ from HSE06, by the DFT code, on the structure that r²SCAN relaxed in the DFT code, with the screening's full dependence on frequency and without spin–orbit coupling or phonons."], "caution": "Some of these results are doubtful; see the notes after them.", "structure": {"cell": {"a": 5.447, "c": 10.73}, "sites": [["Zn", "4a", 0, 0, 0], ["Ge", "4b", 0, 0, 0.5], ["P", "8d", 0.2542, 0.25, 0.125]], "relaxed_in": "r²SCAN", "starting_structure": "a measured one from the Crystallography Open Database"}, "values": {"band_gap_by_G₀W₀_from_HSE06_in_eV": 2.15, "least_direct_gap_by_G₀W₀_from_HSE06_in_eV": 2.24, "excess_of_the_least_direct_gap_over_the_band_gap_by_G₀W₀_from_HSE06_in_eV": 0.1}, "notes_on_the_results": {"notes": ["Band gap by G₀W₀: 2.15 eV, indirect, from Γ to a point near k = (0.14, 0, 1). The least direct gap is 2.24 eV, at Γ. Here k is in the reciprocal axes of the conventional cell.", "In HSE06, G₀W₀'s two edge states lie 1.90 eV apart. With bare exact exchange in place of HSE06's exchange and correlation they would lie 6.8 eV apart, so screening takes back 4.7 eV. The quasiparticles' weights Z are 0.79 at the top and 0.80 at the bottom.", "Convergence: 108 k-points, with the screening and the empty bands cut off at 100 eV, give an unconverged 2.06 eV. Extrapolating the mesh, from 32 and 108 points, changes that by 0.00 eV. Extrapolating the basis, by runs with harder PAW files and cutoffs of up to 260 eV on a coarser mesh, from r²SCAN, and by a remainder that is fitted to higher cutoffs in small cells, changes it by +0.08 eV. An edge lies between the mesh's points, where the correction is interpolated. The numerical error is about ±0.06 eV, mostly from the basis.", "Spin–orbit coupling changes r²SCAN's gap by under 0.02 eV."], "on_the_method": {"caveats": ["An edge lies between the mesh's points, where the correction is interpolated. The numerical error is about ±0.06 eV, mostly from the basis."], "uncertainty_of_the_calculation": {"band gap": "0.06 eV"}}}, "run_times": {"this_calculation": ["G₀W₀@HSE06 quasiparticle energies with their ground state (8 atoms, 32 k-points, 397 bands, 100 eV screening cutoff): 4.9 min on 4 vCPUs (Intel Xeon).", "G₀W₀@HSE06 quasiparticle energies with their ground state (8 atoms, 108 k-points, 397 bands, 100 eV screening cutoff): 9.8 min on 16 vCPUs (Intel Xeon).", "G₀W₀@r²SCAN quasiparticle energies with their ground state, 4 runs (8 atoms, 4 k-points): from 15 s (397 bands, 100 eV screening cutoff) to 5.2 min (1,559 bands, 260 eV screening cutoff) on 4 vCPUs (Intel Xeon), summing to 8.4 min.", "r²SCAN single point with band energies, 2 runs (8 atoms, 75 k-points): 5 s (bands at 22 k-points) and 5 s (bands at 2 k-points) on 4 vCPUs (Intel Xeon).", "r²SCAN+SOC single point with band energies (8 atoms, 75 k-points, with a search for the band edges over many further k-points): 5 s on one H100 GPU.", "Together these used 3.5 vCPU-hours and 5 s of an H100."]}}